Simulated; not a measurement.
{"formula": "CoTiO3", "space_group": "R-3", "property": "an error bar on a formation energy", "method": {"name": "BEEF-vdW's ensemble, starting from the crystal as relaxed in r²SCAN+U (U = 2.3 eV on Co and 1.4 eV on Ti)", "program": "VASP 6.6.1", "settings": {"compare": "elements"}, "run_in": "BEEF-vdW", "as_run": ["Energies in BEEF-vdW, by VASP. Each spread is one standard deviation over its ensemble of functionals, with the structures and densities held.", "The crystal was relaxed again in BEEF-vdW, from its ground state's magnetic order, and its volume grew by 2.1%."], "by_quantity": ["formation energy: BEEF-vdW, with its ensemble's spread"], "in_general": "The crystal, its elements and competing phases are relaxed in BEEF-vdW, which has an ensemble of variants (Wellendorff et al., 2012). All variants are GGAs with the same dispersion, so their spread misses shared errors. Of our 124 nonmagnetic compounds, 65% had a measured enthalpy within one spread. BEEF-vdW's formation enthalpies averaged 0.18 eV per atom too shallow for insulators, 0.12 for carbides, nitrides and borides, and about right for intermetallics. VASP gives the energies, their parts, forces and stresses, and ASE makes the ensemble's members from the parts. Our own scripts step the structures to their minima, take differences between phases, and work out the members' spread and shares."}, "notes": ["Energies in BEEF-vdW, by VASP. Each spread is one standard deviation over its ensemble of functionals, with the structures and densities held.", "It wasn't set against any competing phase.", "All the ensemble's functionals are GGAs, so its spread leaves out what a U or exact exchange would do to d or f electrons with moments. Our 124 test compounds had no moments."], "values": {"formation_energy_in_BEEF-vdW_in_eV_per_atom": -2.118, "spread_of_the_formation_energy_over_BEEF-vdW's_ensemble_in_eV_per_atom": 0.271}, "structure": {"cell": {"a": 5.08, "c": 13.897}, "sites": [["Co", "6c", 0, 0, 0.1432], ["Ti", "6c", 0, 0, 0.3546], ["O", "18f", 0.0183, 0.3719, 0.9208]], "relaxed_in": "r²SCAN+U (U = 2.3 eV on Co and 1.4 eV on Ti)", "starting_structure": "a measured one from the Crystallography Open Database"}, "notes_on_the_results": {"notes": ["The crystal was relaxed again in BEEF-vdW, from its ground state's magnetic order, and its volume grew by 2.1%.", "Formation energy: −2.118 eV per atom, with a spread of 0.271, from ferromagnetic hcp Co (space group P6_3/mmc), hcp Ti (space group P6_3/mmc) and O₂ molecules.", "BEEF-vdW is run without the Hubbard U that the ground state had on Co and Ti, so a partly filled shell's gap may shrink or close."], "on_the_method": {"uncertainty_of_the_calculation": {"formation energy": "0.27 eV per atom"}}}, "run_times": {"this_calculation": ["VASP, BEEF-vdW single point, 3 runs (20 atoms, spin-polarised): from 91 s (32 k-points, light settings) to 5.2 min (128 k-points) on 32 vCPUs (AMD EPYC), summing to 10 min.", "The learned potential PET-OMat, finite-difference Hessian to precondition DFT's relaxation (20 atoms): 7 s on 4 vCPUs (AMD EPYC).", "VASP, BEEF-vdW relaxation (20 atoms, 49 k-points, spin-polarised, 4 steps): 4.6 min on 32 vCPUs (AMD EPYC).", "VASP, BEEF-vdW single point with its error ensemble (20 atoms, 108 k-points, spin-polarised): 2.8 min on 32 vCPUs (AMD EPYC).", "VASP, BEEF-vdW single point with its error ensemble, 3 runs (2 atoms): from 30 s (3,888 k-points) to 4.4 min (1 k-point, spin-polarised) on 16 vCPUs (AMD EPYC), summing to 6.0 min.", "Together these used 11 vCPU-hours."]}}